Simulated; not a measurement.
{"formula": "Na3CdIn2O6", "space_group": "C2/m", "property": "relaxed structure and formation energy", "method": {"name": "r²SCAN", "program": "dft", "known_error": "On oxides and halides in our tests, it missed measured formation enthalpies by 0.07 eV per atom and volumes by 1% on average. Its competing phases and elements may have used any of our builds. Put on one zero, their energies agreed within 0.13 meV per atom in nine of ten, but about one magnetic run in fifty ended in another state."}, "notes": ["A learned potential took the relaxation's first steps, and DFT finished it. No distortion of lower symmetry was looked for, except any that an order of spins or orbitals brings, so the crystal may be unstable against one.", "The hull is built from a list of measured and predicted phases of these elements, in the same method. Most of those were relaxed by a learned potential and then loosely by DFT, which in a few left the potential's cell as it was.", "The states at the Fermi level are averaged over about 0.1 eV.", "A label such as Na1 counts that element's sites, in the structure's order.", "The formation energy is relative to bcc Na, hcp Cd, tetragonal In and O₂ molecules.", "Our list of phases has no other structure of this formula, so none was compared.", "r²SCAN can give a metal moments that are too large, or that the real one lacks, and can choose the wrong order."], "caution": "Some of these results are doubtful; see the notes after them.", "values": {"formation_energy_eV_per_atom": -1.62, "energy_above_hull_meV_per_atom": 42, "cohesive_energy_eV_per_atom": 3.8, "band_gap_eV": 0.0, "states_at_fermi_level_per_eV_per_atom": 0.29, "unenhanced_sommerfeld_coefficient_mJ_per_K2_per_mol_of_atoms": 0.68, "density_g_per_cm3": 5.6, "volume_Å3_per_atom": 12.53, "magnetic_order": "ferromagnetic", "kind_of_order_is_decided_in_this_method": false, "net_moment_μB_per_formula_unit": 1.0, "dimensions_of_bonding": 3, "is_polar": false, "nearest_neighbours_Å": {"In–O": 2.17, "Cd–O": 2.24, "Na–O": 2.36}, "neighbours": {"Na1": "6 O (2 at 2.36 and 4 at 2.45 Å) [NaO₆ octahedron, angles 83 to 97°]", "Na2": "6 O (2 at 2.40, 2 at 2.43 and 2 at 2.48 Å) [NaO₆ octahedron, angles 83 to 98°]", "Cd": "6 O (4 at 2.24 and 2 at 2.35 Å) [CdO₆ octahedron, angles 85 to 95°]", "In": "6 O (2 at 2.17, 2 at 2.20 and 2 at 2.24 Å) [InO₆ octahedron, angles 84 to 94°]", "O1": "2 In at 2.17 Å, 1 Cd at 2.35 Å and 3 Na (1 at 2.36 and 2 at 2.40 Å)", "O2": "2 In at 2.20 and 2.24 Å, 1 Cd at 2.24 Å and 3 Na (1 at 2.43, 1 at 2.45 and 1 at 2.48 Å)"}, "shortest_distances_of_other_pairs_Å": {"Na–Na": 3.13, "In–In": 3.18, "Cd–In": 3.26, "Na–Cd": 3.29, "Na–In": 3.3}, "lowest_mixture_of_other_formulas": [{"formula": "NaInO2", "space_group": "R-3m", "share_of_atoms": 0.667, "formation_energy_eV_per_atom": -1.88, "structure_is_from": "the Materials Project"}, {"formula": "CdO", "space_group": "Fm-3m", "share_of_atoms": 0.167, "formation_energy_eV_per_atom": -1.257, "structure_is_from": "the Materials Project"}, {"formula": "Na2O2", "space_group": "P-62m", "share_of_atoms": 0.167, "formation_energy_eV_per_atom": -1.196, "structure_is_from": "the Materials Project"}], "energy_above_that_mixture_meV_per_atom": 42}, "structure": {"cell": {"a": 5.697, "b": 9.693, "c": 5.793, "beta": 109.99}, "sites": [["Na", "2a", 0, 0, 0], ["Na", "4g", 0, 0.3384, 0], ["Cd", "2d", 0, 0.5, 0.5], ["In", "4h", 0, 0.164, 0.5], ["O", "4i", 0.2247, 0, 0.7241], ["O", "8j", 0.2404, 0.3293, 0.7149]], "relaxed_in": "r²SCAN", "before_relaxation": {"source": "a calculated one from the Alexandria database", "space_group": "C2/m", "cell": {"a": 5.731, "b": 9.915, "c": 5.87, "beta": 109.11}, "sites": [["Na", "2a", 0, 0, 0], ["Na", "4g", 0, 0.3368, 0], ["Cd", "2d", 0, 0.5, 0.5], ["In", "4h", 0, 0.1665, 0.5], ["O", "4i", 0.2275, 0, 0.7187], ["O", "8j", 0.2449, 0.3277, 0.7176]]}}, "notes_on_the_results": {"notes": ["Through its 6 O, each Na shares edges with 6 Na, 2 Cd and 4 In, and corners with 2 Cd and 4 In. Through its 6 O, Cd shares edges with 6 Na and 6 In, and corners with 6 Na. Through its 6 O, In shares edges with 6 Na, 3 Cd and 3 In, and corners with 6 Na.", "The magnetic order is undecided, since the lowest states are too close to rank with confidence.", "Its Fermi level lies about 0.3 eV below a gap of about 2.2 eV, with 1 hole between them for every 12 atoms. The crystal's carriers and moments are those of holes in its anions' p bands. A functional without exact exchange spreads such holes too far, and so can a hybrid on the same symmetric structure. A real crystal would probably trap them, on single anions or in bonds between two, and not be a magnetic metal."]}, "run_times": {"relaxation_and_ground_state": ["The learned potential PET-MAD, first guess at the structure, which DFT may not use (12 atoms): 13 s on 4 vCPUs (Intel Xeon).", "r²SCAN single point, 2 runs (12 atoms): 13 s (192 k-points, light settings) and 16 s (63 k-points, spin-polarised) on 4 vCPUs (Intel Xeon).", "r²SCAN single point, 20 runs (spin-polarised): from 6 s (24 atoms, 96 k-points, light settings) to 43 s (24 atoms, 324 k-points) on 16 vCPUs, summing to 4.5 min.", "r²SCAN relaxation, 2 runs (spin-polarised): 31 s (12 atoms, 256 k-points, 10 steps) and 67 s (24 atoms, 324 k-points, 6 steps) on 16 vCPUs (Intel Xeon).", "r²SCAN single point with band energies, 2 runs (12 atoms, 648 k-points, spin-polarised): 23 s (bands at 20 k-points) and 32 s (bands at 454 k-points) on 16 vCPUs (Intel Xeon).", "Together these used 1.9 vCPU-hours."]}}